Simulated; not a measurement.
{"formula": "Ni8Ga2Si", "space_group": "C2/m", "property": "electric field gradients and quadrupole couplings", "method": {"name": "r²SCAN", "program": "our DFT code", "known_error": "In our tests on 74 crystals, 83 quadrupole couplings of various elements lay typically 10% from the measured ones, and within 25% four times in five, though small ones can be far off."}, "notes": ["The gradients are for atoms at rest. Vzz is the tensor's principal value of largest size. A coupling is the size of eQVzz/h, for the isotope's tabulated quadrupole moment Q (Stone, IAEA, INDC(NDS)-0833, 2021). A site's number counts its element's sites in the structure's order.", "The gradient at Ni1, Ni2, Ni3 and Ni4 is less sure than the known error says. In our repeats of gradients over 0.3 × 10²¹ V/m² that passed our other checks, our DFT code's and VASP's sizes differed by over a quarter at 17 of 48 sites of Ni and 12 of 44 of Ir, against 4% of all others."], "caution": "Some of these results are doubtful; see the notes after them.", "structure": {"cell": {"a": 12.551, "b": 3.638, "c": 5.482, "beta": 105.6}, "sites": [["Ni", "4i", 0.0897, 0, 0.449], ["Ni", "4i", 0.1737, 0, 0.916], ["Ni", "4i", 0.358, 0, 0.8103], ["Ni", "4i", 0.4615, 0, 0.2668], ["Ga", "4i", 0.2819, 0, 0.3458], ["Si", "2a", 0, 0, 0]], "relaxed_in": "r²SCAN", "starting_structure": "a calculated one from the Alexandria database"}, "values": {"sites": {"Ni1": {"Vzz_1e21_V_per_m2": 2.0, "asymmetry": 0.61, "isotope": "61Ni", "quadrupole_coupling_size_MHz": 7.85, "highest_NQR_line_MHz": 4.16}, "Ni2": {"Vzz_1e21_V_per_m2": 1.68, "asymmetry": 0.67, "isotope": "61Ni", "quadrupole_coupling_size_MHz": 6.57, "highest_NQR_line_MHz": 3.53}, "Ni3": {"Vzz_1e21_V_per_m2": -3.76, "asymmetry": 0.47, "isotope": "61Ni", "quadrupole_coupling_size_MHz": 14.7, "highest_NQR_line_MHz": 7.64}, "Ni4": {"Vzz_1e21_V_per_m2": -3.09, "asymmetry": 0.82, "isotope": "61Ni", "quadrupole_coupling_size_MHz": 12.1, "highest_NQR_line_MHz": 6.7}, "Ga": {"Vzz_1e21_V_per_m2": -3.26, "asymmetry": 0.64, "Vzz_axis": "at 22° to its shortest bond (to Ni)", "isotope": "69Ga", "quadrupole_coupling_size_MHz": 13.5, "highest_NQR_line_MHz": 7.2}, "Si": {"Vzz_1e21_V_per_m2": -1.41, "asymmetry": 0.48}}}, "ground_state": {"method": "r²SCAN", "program": "our DFT code", "energy_above_hull_meV_per_atom": 70, "magnetic_order": "none"}, "notes_on_the_results": {"notes": ["By Löwdin's projections, Ga's p orbital along the axis of Vzz holds 0.95 electrons, and the two across it 0.85 each on average. These counts move charge from anions to cations, so they compare only between sites with like neighbours, and to about 0.03 electron. In our tests an imbalance of under 0.2 electron followed the gradient poorly.", "At Ni1, Ni2, Ni3, Ni4 and Si, a coarser mesh of k-points may change the gradient by up to a quarter, or by 0.04 × 10²¹ V/m² where it is small.", "Where the asymmetry is near 1, Vzz's sign and axis say little."]}, "run_times": {"this_property": ["Our DFT code, r²SCAN single point with electric field gradients, 2 runs (11 atoms): 22 s (800 k-points) and 45 s (1,600 k-points) on 16 vCPUs (AMD EPYC).", "Our DFT code, r²SCAN single point (11 atoms, 800 k-points): 26 s on 16 vCPUs (AMD EPYC).", "Together these used 25 vCPU-minutes."]}}